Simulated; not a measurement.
{"formula": "Rh2PtZn", "space_group": "C2/m", "property": "relaxed structure and formation energy", "method": {"name": "r²SCAN", "program": "dft", "known_error": "On alloys and other crystals with few anions or none in our tests, it missed measured formation enthalpies by 0.05 eV per atom and volumes by 1.5% on average. Its competing phases and elements may have used any of our builds. Put on one zero, their energies agreed within 0.13 meV per atom in nine of ten, but about one magnetic run in fifty ended in another state."}, "notes": ["A learned potential took the relaxation's first steps, and DFT finished it. No distortion of lower symmetry was looked for, except any that an order of spins or orbitals brings, so the crystal may be unstable against one.", "The values with spin–orbit coupling rest on a further run, with no atom moved. All the others leave it out.", "The hull is built from a list of measured and predicted phases of these elements, in the same method. Most of those were relaxed by a learned potential and then loosely by DFT, which in a few left the potential's cell as it was.", "In our tests the cohesive energies of 22 transition metals missed by 0.4 eV per atom on average, and a compound carries its elements' errors in proportion.", "The states at the Fermi level are averaged over about 0.1 eV.", "The formation energy is relative to fcc Rh, fcc Pt and hcp Zn.", "Our list of phases has no other structure of this formula, so none was compared."], "values": {"formation_energy_eV_per_atom": -0.234, "energy_above_hull_meV_per_atom": 82, "cohesive_energy_eV_per_atom": 4.74, "band_gap_eV": 0.0, "states_at_fermi_level_per_eV_per_atom": 0.89, "unenhanced_sommerfeld_coefficient_mJ_per_K2_per_mol_of_atoms": 2.1, "density_g_per_cm3": 13.83, "volume_Å3_per_atom": 14.0, "magnetic_order": "none", "formation_energy_with_spin_orbit_eV_per_atom": -0.232, "band_gap_with_spin_orbit_eV": 0.0, "states_at_fermi_level_with_spin_orbit_per_eV_per_atom": 0.86, "dimensions_of_bonding": 3, "is_polar": false, "nearest_neighbours_Å": {"Rh–Zn": 2.67, "Rh–Pt": 2.69}, "neighbours": {"Rh": "3 Zn (2 at 2.67 and 1 at 2.74 Å), 3 Pt (1 at 2.69 and 2 at 2.72 Å) and 6 Rh (4 at 2.70 and 2 at 2.72 Å) [cuboctahedron]", "Pt": "6 Rh (2 at 2.69 and 4 at 2.72 Å), 4 Zn at 2.70 Å and 2 Pt at 2.72 Å [cuboctahedron]", "Zn": "6 Rh (4 at 2.67 and 2 at 2.74 Å), 4 Pt at 2.70 Å and 2 Zn at 2.72 Å [cuboctahedron]"}, "lowest_mixture_of_other_formulas": [{"formula": "PtZn", "space_group": "P4/mmm", "share_of_atoms": 0.5, "formation_energy_eV_per_atom": -0.632, "structure_is_from": "the Materials Project"}, {"formula": "Rh", "share_of_atoms": 0.5}], "energy_above_that_mixture_meV_per_atom": 82}, "structure": {"cell": {"a": 8.972, "b": 2.723, "c": 4.665, "beta": 100.72}, "sites": [["Rh", "4i", 0.2463, 0, 0.749], ["Pt", "2a", 0, 0, 0], ["Zn", "2d", 0, 0.5, 0.5]], "relaxed_in": "r²SCAN", "before_relaxation": {"source": "a calculated one from the Alexandria database", "space_group": "C2/m", "cell": {"a": 9.066, "b": 2.752, "c": 4.713, "beta": 100.74}, "sites": [["Rh", "4i", 0.2468, 0, 0.7496], ["Pt", "2a", 0, 0, 0], ["Zn", "2d", 0, 0.5, 0.5]]}}, "notes_on_the_results": {"notes": ["No lower state came from starting with parallel or opposed spins."]}, "run_times": {"relaxation_and_ground_state": ["The learned potential PET-MAD, first guess at the structure, which DFT may not use (4 atoms): 9 s on 4 vCPUs (Intel Xeon).", "r²SCAN single point, 15 runs: from 10 s (4 atoms, 648 k-points, light settings) to 39 s (4 atoms, 648 k-points, spin-polarised, light settings) on 4 vCPUs (Intel Xeon), summing to 6.4 min.", "r²SCAN single point (8 atoms, 320 k-points, spin-polarised, light settings): 14 s on 16 vCPUs (Intel Xeon).", "r²SCAN relaxation, 2 runs (4 atoms, 5 steps): 16 s (756 k-points) and 58 s (3,960 k-points) on 16 vCPUs (Intel Xeon).", "r²SCAN single point with band energies (4 atoms, 900 k-points, bands at 914 k-points): 11 s on 16 vCPUs (Intel Xeon).", "r²SCAN single point with density of states (4 atoms, 3,072 k-points): 22 s on 16 vCPUs (Intel Xeon).", "r²SCAN+SOC single point with density of states (4 atoms, 3,072 k-points): 80 s on 16 vCPUs (Intel Xeon).", "Together these used 80 vCPU-minutes."]}}